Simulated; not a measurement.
{"formula": "Sr2MnF6", "space_group": "P4_2/mnm", "property": "refractive index and optical absorption", "method": {"name": "r²SCAN+U by independent particles, moved to HSE06's gap, without excitons, local fields, phonons or spin–orbit coupling", "program": "dft", "known_error": "We have no test on magnets, and in our tests on 54 other crystals with direct gaps over 1.2 eV, it missed the refractive index measured below the gap by 3% on average."}, "notes": ["In a magnet one shift for all transitions is crude, and those within an ion's own shell, which colour many such crystals, are missing.", "The onsets share the error of HSE06's gap. We have no test on such salts of divalent manganese, and in our tests on ten ionic halides without moments, to which it gave 4 to 6 eV, HSE06 was 1.1 to 2.6 eV narrower than the measured band gap.", "The remaining notes are on the crystal's structure and ground state.", "In our tests on five chlorides and bromides, the gap in r²SCAN with a U was up to 1.5 eV too narrow. We have tested no fluoride, whose gap may be several eV too narrow.", "r²SCAN+U can choose the wrong magnetic order, or give one to a crystal that really has none."], "caution": "The crystal's structure or ground state is in some doubt; see the notes after the results.", "values": {"refractive_index_at_long_wavelengths": 1.43, "electronic_permittivity": 2.05, "refractive_index_at_589_nm": 1.44, "refractive_index_at_589_nm_by_polarisation": {"across c": 1.43, "along c": 1.46}, "birefringence_at_long_wavelengths": 0.022, "birefringence_at_589_nm": 0.023, "abbe_number": 86, "onset_of_direct_absorption_at_1_per_μm_eV": 7.27, "onset_above_band_gap_eV": 2.22, "onset_of_direct_absorption_at_10_per_μm_eV": 8.84, "direct_absorption_at_589_nm_per_μm": 0, "efficiency_of_an_ideal_solar_cell_0.5_μm_thick_by_direct_absorption_percent": 0.0}, "structure": {"cell": {"a": 5.299, "c": 10.972}, "sites": [["Sr", "4e", 0, 0, 0.3345], ["Mn", "2a", 0, 0, 0], ["F", "4f", 0.2849, 0.2849, 0], ["F", "8j", 0.318, 0.318, 0.3485]], "relaxed_in": "r²SCAN+U (U = 1.7 eV on Mn)", "starting_structure": "a calculated one from the Alexandria database"}, "ground_state": {"method": "r²SCAN+U", "program": "dft", "energy_above_hull_meV_per_atom": 104, "magnetic_order": "ferromagnetic", "kind_of_order_is_decided_in_this_method": false}, "notes_on_the_results": {"notes": ["Every transition is moved up by 1.13 eV, which makes the least direct gap 5.17 eV, as in HSE06. The band gap in HSE06 is 5.05 eV, and without phonons nothing is absorbed between the two.", "The transition across r²SCAN+U's least direct gap, at Γ, is forbidden or nearly so: its Kane energy 2|p|²/m is under 0.01 eV. The first transition at that point whose mean Kane energy is 1 eV or more lies 2.93 eV higher.", "Direct absorption that is under 1 per μm, but can still matter in a thick piece, begins at the least direct gap of 5.17 eV.", "Some polarisation reaches 1 per μm at 6.51 eV, and at 7.67 eV all of them do, a spread of 1.16 eV. By axis, it is first reached at 7.67 eV across c and 6.51 eV along c.", "Up to 12 eV, the mean ε₂, smoothed by 0.1 eV, has peaks of 1.5 at 10.4 eV and 1.7 at 11.5 eV.", "The remaining notes are on the crystal's structure and ground state.", "The magnetic order is undecided, since the lowest states are too close to rank with confidence.", "The gap depends on the order: in r²SCAN+U and on the same k-points, another state, with opposed spins and no net moment, has a gap that is 0.18 eV wider."]}, "run_times": {"this_property": ["HSE06 single point with band energies (18 atoms, 16 k-points, bands at 3 k-points, spin-polarised): 25 s on 16 vCPUs (AMD EPYC).", "r²SCAN+U single point with independent-particle optics (18 atoms, 128 k-points, 175 bands, k·p interpolation between the k-points, spin-polarised): 2.2 min on 4 vCPUs (AMD EPYC).", "r²SCAN+U single point with independent-particle optics (18 atoms, 128 k-points, 1 k-point for the optics, 65 empty bands, spin-polarised): 26 s on 16 vCPUs (AMD EPYC).", "Together these used 22 vCPU-minutes."]}}